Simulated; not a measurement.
{"formula": "SrB2O4", "space_group": "Pbcn", "property": "point defect", "of": {"defect": "interstitial Sr"}, "method": {"name": "HSE06 supercell at one k-point, with the atoms held where r²SCAN left them after a search in PBEsol, and corrected for its size", "program": "VASP 6.6.1, with our DFT code for the band gap and the permittivities, and pydefect 0.10.1 for the correction"}, "notes": ["Charges from +2 to 0 were calculated, in a supercell of 112 atoms whose images lie 10.9 Å apart. There, at one mean-value k-point, away from Γ, VASP relaxed eight defect structures with PBEsol, and then, with r²SCAN, the best at each charge that the defect held. A relaxation stops, often at its first step in the second functional, once it is predicted to gain under 4 meV more in the first or 8 meV in the second, and that gain is counted. One that runs out of steps may have up to 50 meV left. The size correction (after Kumagai and Oba) uses a static permittivity of 5.4 to 7.4 by axis.", "Only its likeliest places were calculated, so a lower one may have been missed. Only the nearest neighbours are listed, so longer bonds may be left out.", "The remaining notes are on the crystal's structure and ground state.", "A real form can lie above another if it is made at high pressure or temperature. DFT can also misrank two forms, as r²SCAN puts rutile above anatase, and hcp Co above bcc.", "The gap in r²SCAN is typically 20 to 30% too narrow, by our tests."], "caution": "Some of these results are doubtful; see the notes after them.", "structure": {"cell": {"a": 12.033, "b": 4.343, "c": 6.583}, "sites": [["Sr", "4c", 0, 0.2382, 0.25], ["B", "8d", 0.1943, 0.3305, 0.6262], ["O", "8d", 0.091, 0.2364, 0.5944], ["O", "8d", 0.2112, 0.3503, 0.1471]], "relaxed_in": "r²SCAN", "starting_structure": "a measured one from the Crystallography Open Database"}, "values": {"host_band_gap_eV": 6.83, "stable_charges": [2, 1, 0], "further_charges_may_be_stable": true, "transition_levels": [{"charges": "+2/+1", "above_valence_band_eV": 5.22, "below_conduction_band_eV": 1.61}, {"charges": "+1/0", "above_valence_band_eV": 5.43, "below_conduction_band_eV": 1.41}]}, "ground_state": {"method": "r²SCAN", "program": "our DFT code", "energy_above_hull_meV_per_atom": 7, "magnetic_order": "none"}, "notes_on_the_results": {"notes": ["VASP then ran HSE06 on three of the defect's structures and on the perfect cell, with the atoms held. Those are the states that were stable in r²SCAN or might become so, and the hybrid hasn't tested any other charge. The valence-band top is the perfect cell's highest level, moved by r²SCAN's step from its k-point to the true top, and the gap of 6.8 eV is HSE06's by our DFT code.", "As the Fermi level rises through the gap, the defect's charge goes from +2 to +1, then 0. (+2/+1) lies 5.22 eV above the valence-band top and 1.61 eV below the conduction-band bottom. (+1/0) lies 5.43 eV above the valence-band top and 1.41 eV below the conduction-band bottom. No negative state was found to be stable in the gap.", "Counting from the valence-band top, the study from r²SCAN's energies, in the same gap, has (+2/+1) at 5.08 eV; (+1/0) at 5.38 eV.", "At a charge of +2, it has 7 O at 2.35 to 2.76 Å and 3 B at 2.60 to 2.82 Å, and one B atom has moved 0.9 Å away from it. At a charge of +1, with one unpaired electron and 73% of the atoms' spin on one B, one Sr and one O, it has 7 O at 2.37 to 2.85 Å and 3 B at 2.54 to 2.81 Å. At a charge of 0, it has 8 O at 2.41 to 2.93 Å and 4 B at 2.45 to 2.84 Å, and 2 O atoms have moved 0.6 to 0.7 Å away from it.", "No run was made at a negative charge, since the search stops where PBEsol shows no level of the defect's own for more electrons, so such a state isn't ruled out.", "The charge +1 is stable by only 0.10 eV, which is within this method's error, so it may not be stable at all. HSE06 often makes so wide a gap too narrow, by a few tenths of an eV or, in the widest, by over 2 eV, so levels may lie further from one edge or both than is given, and one just inside the true gap may be missed.", "The remaining notes are on the crystal's structure and ground state.", "The crystal lies 7 meV per atom above another structure of this formula, one built by analogy with a form of SrB₂S₄, in space group P2_1/c."], "on_the_method": {"known_error": "This sort of defect wasn't checked systematically, but donors' levels deeper than 0.1 eV were 0.3 eV from measured ones on average, and anion vacancies' 0.5 eV."}}, "run_times": {"this_property": ["Our DFT code, r²SCAN single point (28 atoms, 24 k-points): 12 s on 4 vCPUs (Intel Xeon 6975P-C).", "Our DFT code, HSE06 single point with band energies (28 atoms, 30 k-points, bands at 1 k-point): 88 s on 16 vCPUs (AMD EPYC).", "Our DFT code, r²SCAN single point with band energies (28 atoms, 64 k-points, bands at 4 k-points): 18 s on 4 vCPUs (AMD EPYC).", "Our DFT code, r²SCAN DFPT Γ-point phonons, permittivity and Born charges with their ground state (28 atoms, 24 k-points, further k-points of its own for the field's response): 5 s on one H100 GPU.", "pydefect, finite-size charge corrections, 10 runs: 2 to 4 s each on 4 vCPUs (AMD EPYC), summing to 28 s.", "Its runs, timed or not, include those on the perfect crystal, and the semilocal search for the defect's structures."]}}